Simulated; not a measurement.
{"formula": "Zn2GaO2N", "space_group": "Cmc2_1", "property": "point defect", "of": {"defect": "S on N's site"}, "method": {"name": "r²SCAN supercell at one k-point, searched from several starting structures in PBEsol, relaxed in VASP, given its energies by single points in our DFT code, corrected for its size, and set against HSE06's band edges", "program": "VASP 6.6.1 for the supercells' structures, with our DFT code for their energies, our DFT code for the band edges and the permittivity, and pydefect 0.10.1 for the correction", "known_error": "Twenty donors' levels were 0.15 eV from measured ones on average, but the seven deeper than 0.1 eV were 0.4 off and the worst 1.4; formation energies were 0.5 eV off for Schottky and Frenkel pairs, nearly all in halides, and a like calculation of neutral oxygen vacancies was 0.8 eV off. All those tests but the oxygen vacancies' had VASP's energies for the supercells, and not our DFT code's. The cells weren't relaxed again in our DFT code, which would usually change the energies only slightly."}, "notes": ["Charges from +1 to −1 were calculated, in a supercell of 72 atoms whose images lie 9.6 Å apart. There, at one mean-value k-point, away from Γ, VASP relaxed eight defect structures with PBEsol, and then, with r²SCAN, the best at each charge that the defect held. A relaxation stops, often at its first step in the second functional, once it is predicted to gain under 4 meV more in the first or 8 meV in the second, and that gain is counted. One that runs out of steps may have up to 50 meV left. The size correction (after Kumagai and Oba) uses a static permittivity of 9.2 to 10.6 by axis.", "The remaining notes are on the crystal's structure and ground state.", "The gap of an oxide of Zn, Cd, In or tetravalent Sn in r²SCAN is often half the real one."], "caution": "Some of these results are doubtful; see the notes after them.", "values": {"host_band_gap_eV": 2.64, "stable_charges": [1, 0], "further_charges_may_be_stable": true, "transition_levels": [{"charges": "+1/0", "above_valence_band_eV": 2.61, "below_conduction_band_eV": 0.03, "kind": "shallow donor"}], "formation_energy_with_fermi_level_at_valence_band_top_eV": {"+1": -1.04, "0": 1.56}, "formation_energy_with_fermi_level_in_mid_gap_eV": 0.27, "growth_for_these_energies": {"chemical_potentials_from_elements_at_0_K_eV": {"S": -1.96, "N": -0.84}, "in_equilibrium_with": ["the phases into which the crystal would decompose, in its place", "elemental Zn", "solid ZnO from the Materials Project", "solid ZnGaON from our own calculations", "solid ZnS from the Materials Project", "solid ZnGa₂O₄ from the Materials Project"]}}, "structure": {"cell": {"a": 9.607, "b": 5.59, "c": 5.229}, "sites": [["Zn", "8b", 0.1613, 0.1707, 0], ["Ga", "4a", 0, 0.3443, 0.4941], ["O", "8b", 0.1602, 0.1729, 0.6118], ["N", "4a", 0, 0.3433, 0.1331]], "relaxed_in": "r²SCAN", "starting_structure": "a calculated one from the Alexandria database"}, "ground_state": {"method": "r²SCAN", "program": "our DFT code", "energy_above_hull_meV_per_atom": 18, "magnetic_order": "none"}, "notes_on_the_results": {"notes": ["Aligned by the mean electrostatic potential, HSE06's valence-band top lies 0.74 eV below r²SCAN's, and its conduction-band bottom 0.33 eV above r²SCAN's, whose gap is 1.57 eV with the supercell's settings. Unless it is said below, a deep level stays put while those edges move, so its depth changes by that edge's shift.", "The formation energies and levels are from single points in our DFT code with r²SCAN, at the same k-point, on the structures that VASP relaxed: the perfect cell's and the defect's at a charge of +1. The elements' energies are our DFT code's too, as the chemical potentials are. The structures, the spins, the orbitals that decide which states count and the band masses are VASP's. So are r²SCAN's own gap and band edges above.", "The level (+1/0) is shallow: no deeper state of its electron was found by a search that began in PBEsol, and a hydrogen-like model with a calculated band mass of 0.2 free-electron masses binds it by roughly 0.028 eV.", "At a charge of +1, it has 2 Ga at 2.24 Å and 2 Zn at 2.25 Å, where N had 2 Ga at 1.89 Å and 2 Zn at 1.95 Å.", "By these energies the crystal can't form from N₂ and O₂ at 1000 K and 1 bar (−1.03 eV for N and −1.10 eV for O), so, of the growths that its competing phases allow, the one that needs the least of those gases is taken, whether or not it is the best. These energies put the crystal 18 meV per atom above its competing phases of other formulas, which is within the functional's error, so it is taken as level with them, which narrows the chemical potentials' range or fixes them.", "At a charge of −1 the extra electrons spread widely from each of the search's usual starting structures that settled in PBEsol, whose conduction band lies too low. So three distorted starting structures were relaxed again at a k-point where that band lies 1.26 eV higher. None gave a settled structure with those electrons localised in the gap. A DX centre isn't ruled out.", "With the Fermi level less than 1.04 eV above the valence-band top its energy is below zero, so it would form until it had pushed the Fermi level back. The supercell's shape and volume were held, and the strain around this S reaches its images, so the formation energies may be too high or too low.", "Only the nearest neighbours are listed, so longer bonds may be left out. HSE06 often makes so wide a gap too narrow, by a few tenths of an eV or, in the widest, by over 2 eV, so levels may lie further from one edge or both than is given, and one just inside the true gap may be missed. The edges' error also passes into the formation energies of charged states, and of those with a shallow or localised carrier."]}, "run_times": {"this_property": ["Our DFT code, r²SCAN single point, 3 runs: from 18 s (12 atoms, 72 k-points) to 21 s (72 atoms, 1 k-point) on 4 vCPUs, summing to 57 s.", "Our DFT code, HSE06 single point (12 atoms, 64 k-points): 21 s on 16 vCPUs (AMD EPYC).", "Our DFT code, r²SCAN single point with band energies (12 atoms, 126 k-points, bands at 4 k-points): 10 s on 4 vCPUs (Intel Xeon Platinum 8375C).", "Our DFT code, r²SCAN DFPT Γ-point phonons, permittivity and Born charges with their ground state (12 atoms, 5×5×5 k-mesh, further k-points of its own for the field's response): 4.1 min on 4 vCPUs (Intel Xeon Platinum 8488C).", "pydefect, finite-size charge corrections, 7 runs: 2 to 3 s each on 4 vCPUs (AMD EPYC), summing to 18 s.", "Its runs, timed or not, include those on the perfect crystal, and any on an element, but not those behind its hull of competing phases."]}}